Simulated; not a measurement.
{"formula": "NiAsO3", "space_group": "P1", "property": "Bader charges", "method": {"name": "r²SCAN+U (U = 2.4 eV on Ni), with Bader's analysis of the density", "program": "our DFT code", "known_error": "In our tests on over 100 crystals, our DFT code's and VASP's mean charges of an element differed by 0.01 e in the median, and by about 0.3 e at most, in perchlorates, where our DFT code's match a calculation with all the electrons."}, "notes": ["Sites are numbered by element in the order of the structure's list, and are given only where an element's atoms differ by 0.05 e or more.", "A Bader charge is not an oxidation state: in a salt it's usually smaller, and in an alloy it also counts how the atoms share the space.", "Our own script averages the atoms' charges, and gives any maximum of the density on a bond between two like atoms of a non-metal or metalloid to those atoms.", "The remaining notes are on the crystal's structure and ground state.", "In our tests on oxides of divalent Mn or Ni, the gap in r²SCAN with a U was mostly too narrow, by up to 1.8 eV.", "r²SCAN+U can choose the wrong magnetic order, or give one to a crystal that really has none."], "values": {"mean_charges_e": {"Ni": 1.37, "As": 2.31, "O": -1.23}, "charges_of_unlike_sites_e": {"As1": 2.83, "As2": 1.8}, "mean_basin_volumes_Å3": {"Ni": 9.6, "As": 11.5, "O": 13.0}}, "structure": {"cell": {"a": 4.609, "b": 5.269, "c": 5.251, "alpha": 100.73, "beta": 96.08, "gamma": 103.76}, "sites": [["Ni", "1a", 0, 0, 0], ["Ni", "1a", 0.0898, 0.3214, 0.5608], ["As", "1a", 0.4008, 0.868, 0.562], ["As", "1a", 0.6367, 0.4897, 0.1022], ["O", "1a", 0.1748, 0.7313, 0.7636], ["O", "1a", 0.2086, 1.0015, 0.3584], ["O", "1a", 0.3166, 0.2761, 0.8984], ["O", "1a", 0.446, 0.562, 0.3995], ["O", "1a", 0.7516, 0.0569, 0.6884], ["O", "1a", 0.8124, 0.2702, 0.2226]], "relaxed_in": "r²SCAN+U (U = 2.4 eV on Ni)", "starting_structure": "a calculated one from the Open Quantum Materials Database"}, "ground_state": {"method": "r²SCAN+U", "program": "our DFT code", "energy_above_hull_meV_per_atom": 55, "magnetic_order": "antiferromagnetic"}, "run_times": {"this_property": ["Our DFT code, r²SCAN+U single point with Bader charges (20 atoms, 168 k-points, spin-polarised): 81 s on 16 vCPUs (AMD EPYC)."]}}